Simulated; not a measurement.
{"material": "amorphous As₂₇S₃₉Se₃₄", "family": "selector and phase-change alloys", "design": {"base": "Se", "second": "As", "second_percent": 27, "third": "S", "third_percent": 39, "fourth": null, "fourth_percent": 0}, "nominal_atomic_percent": {"As": 27.0, "S": 39.0, "Se": 34.0}, "method": "One cell of this glass, which learned potentials quenched from the melt and DFT then relaxed. One cell's values scatter about the glass's. The melts were cooled under a load, which was chosen to bring six trial glasses near their measured densities. So fast a quench leaves more disorder than a real glass has, and the composition may really crystallise or unmix. VASP then calculated the cells in r²SCAN+rVV10 at one k-point, without spin. A cell counts as relaxed if no force is over 0.15 eV/Å. A learned potential proposes how the ions follow a strain or a field, and directions in which it slides are pinned. That can leave one cell's modulus a fifth too high. The moduli are Voigt's averages, an upper bound. Neighbours are counted within 0.4 Å of the sum of their covalent radii but not across four-membered rings, and their means are over the atoms. The mean bond length averages each kind of bond's median. The formation energy is from the elements' crystals and molecules, whose runs had their own cutoff and k-meshes, with no correction. The electrons' responses are plain r²SCAN's. The spectrum is of independent electrons on a finer mesh, with the empty bands raised by HSE06's shift. Tauc's line is fitted where α is 100,000 to 400,000 per cm. The index is at 1550 nm, from that spectrum alone. The index leaves out the defects' absorption, below the Tauc gap or under 0.25 eV in r²SCAN. A nearly gapless cell's index can be a fifth from the others'.", "check_against_measurements": {"summary": "Against measurements on chalcogenide films and glasses, this method's mean error, and its root-mean-square error in a change, were: density 3% low and 4% (32 cases, and 1 with no value); Young's modulus 14% low and 20% (32 cases); index 7% high and 11% (18 cases); dielectric constant κ 4% high and 24% (8 cases, and 2 with no value); Tauc gap 22% low and 29% (27 cases). Over amorphous materials of all sorts, they were 1% high and 2% for 50 bond lengths, and 1% high and 13% for 53 coordination numbers. Between like materials the Tauc gap did no better than predicting no change. There were too few cases to judge dielectric constant κ. No formation energy or thermal conductivity was compared.", "properties": {"density": {"bar": "met", "least_change_taken_as_resolved": "10%"}, "Young's modulus": {"bar": "missed, with an error in a change of 20%, against a bar of 13% and 44% for predicting no change", "least_change_taken_as_resolved": "22%"}, "refractive index": {"bar": "missed, with an error in a change of 11%, against a bar of 3.5% and 22% for predicting no change", "least_change_taken_as_resolved": "13%"}, "mean bond length": {"bar": "missed, with an error in a change of 2.7% among films, against a bar of 2% and 22% for predicting no change", "least_change_taken_as_resolved": "4%"}, "mean coordination number": {"bar": "missed, with an error in a change of 13% (15% among films), against a bar of 10% and 69% for predicting no change", "least_change_taken_as_resolved": "17%"}}, "failed": {"Tauc gap, between like materials": "an error in a change of 29%, against a bar of 9% and 24% for predicting no change"}}, "atoms_in_the_cell": {"As": 26, "S": 38, "Se": 33}, "density_g_per_cm3": 3.442, "youngs_modulus_gpa": 12.908, "mean_coordination": 2.289, "mean_bond_length_angstrom": 2.311, "formation_energy_ev_per_atom": 0.006, "static_dielectric_constant": 9.745, "refractive_index": 2.534, "tauc_gap_ev": 1.783, "bulk_modulus_gpa": 10.792, "shear_modulus_gpa": 4.962, "electronic_dielectric_constant": 6.181, "hse06_gap_between_levels_at_gamma_ev": 1.696, "failures": [], "structure_from_the_learned_potential": {"cubic_cell_side_angstrom": 13.933, "positions_angstrom": {"As": [[7.394, 1.692, 4.283], [8.392, 11.867, 11.648], [10.249, 6.311, 7.384], [12.364, 13.914, 1.368], [6.77, 11.817, 2.195], [3.214, 3.911, 9.725], [1.897, 8.949, 2.6], [7.576, 3.963, 7.265], [2.799, 6.195, 7.47], [12.686, 8.144, 5.288], [13.628, 1.539, 4.883], [3.401, 4.147, 4.037], [4.054, 9.581, 4.816], [11.839, 2.012, 9.696], [10.601, 1.924, 5.196], [8.689, 8.743, 3.117], [6.107, 0.437, 12.044], [0.196, 8.041, 9.275], [2.278, 10.693, 10.389], [12.814, 10.875, 7.293], [1.622, 8.737, 12.953], [7.71, 10.791, 8.698], [11.942, 5.67, 3.137], [9.258, 13.652, 0.469], [6.777, 7.083, 8.72], [6.248, 5.9, 3.028]], "S": [[6.107, 5.706, 7.075], [1.633, 0.652, 0.45], [9.254, 4.641, 9.492], [12.803, 7.772, 2.994], [3.885, 0.58, 11.572], [1.975, 8.582, 4.833], [1.096, 0.565, 6.403], [6.864, 7.779, 4.096], [6.794, 11.241, 4.422], [4.049, 6.231, 3.452], [12.379, 2.991, 6.108], [12.274, 6.192, 10.914], [0.668, 11.342, 0.82], [12.239, 8.925, 8.33], [5.473, 8.63, 7.574], [13.359, 6.013, 12.692], [11.195, 5.468, 0.969], [12.278, 10.395, 5.154], [10.566, 7.449, 5.34], [6.286, 3.217, 5.44], [4.129, 3.966, 12.912], [0.772, 10.953, 2.799], [8.628, 10.394, 4.703], [3.469, 9.338, 11.811], [9.437, 1.369, 7.078], [3.123, 3.048, 2.078], [10.621, 1.4, 1.215], [8.687, 7.907, 7.782], [2.879, 11.368, 5.644], [7.842, 9.999, 1.395], [4.013, 9.793, 2.545], [7.843, 12.831, 9.664], [5.91, 1.213, 0.216], [8.522, 13.229, 2.536], [9.24, 4.806, 5.976], [5.534, 0.653, 3.45], [8.275, 6.967, 0.569], [11.885, 0.061, 4.84]], "Se": [[11.144, 12.098, 0.439], [4.336, 12.845, 6.338], [3.904, 0.741, 4.9], [6.012, 3.438, 13.857], [3.726, 6.265, 9.733], [3.912, 13.736, 9.543], [0.065, 13.882, 8.231], [1.469, 6.476, 11.944], [0.422, 6.104, 7.848], [1.909, 9.462, 8.341], [5.442, 1.414, 8.455], [9.102, 4.914, 1.146], [11.053, 0.162, 11.065], [6.123, 6.659, 0.68], [8.806, 5.821, 11.26], [11.381, 3.094, 11.839], [13.853, 4.298, 2.479], [10.556, 7.48, 11.198], [13.661, 0.542, 13.155], [1.078, 4.642, 4.531], [6.202, 12.059, 12.716], [8.055, 0.02, 5.998], [2.57, 4.537, 0.542], [0.283, 1.712, 9.819], [0.221, 10.195, 11.606], [11.503, 11.958, 10.13], [5.521, 3.131, 9.959], [13.456, 3.009, 12.898], [10.677, 11.864, 7.918], [5.257, 10.468, 8.773], [2.96, 3.778, 7.344], [8.185, 9.639, 10.769], [2.397, 12.566, 0.068]]}}, "structure_relaxed_by_dft": {"cubic_cell_side_angstrom": 14.069, "positions_angstrom": {"As": [[7.43, 1.778, 4.481], [8.359, 12.073, 11.677], [10.212, 6.414, 7.345], [12.599, 13.795, 1.168], [6.833, 12.078, 2.256], [3.428, 3.663, 9.604], [1.856, 9.124, 2.706], [7.57, 4.062, 7.299], [2.756, 6.357, 7.566], [12.819, 8.256, 5.493], [13.774, 1.602, 4.933], [3.512, 4.235, 3.819], [4.043, 9.8, 4.909], [11.929, 2.152, 9.817], [10.716, 1.946, 5.265], [8.646, 8.942, 3.232], [6.057, 0.416, 12.275], [0.207, 8.12, 9.414], [2.706, 10.481, 10.49], [12.928, 11.027, 7.468], [2.323, 8.152, 12.776], [7.629, 11.017, 8.699], [12.217, 5.743, 3.288], [9.406, 13.813, 0.478], [7.033, 7.064, 8.985], [6.26, 6.056, 3.085]], "S": [[6.058, 5.797, 7.376], [1.605, 0.509, 0.407], [8.545, 5.119, 9.83], [12.99, 7.897, 3.21], [3.841, 0.541, 11.664], [2.023, 8.671, 4.921], [1.109, 0.828, 6.565], [6.778, 7.969, 4.152], [6.78, 11.494, 4.474], [4.002, 6.304, 3.11], [12.498, 3.138, 6.031], [12.479, 6.362, 11.086], [0.75, 11.31, 0.838], [12.375, 9.071, 8.525], [5.506, 8.741, 7.697], [13.509, 5.959, 12.78], [11.383, 5.486, 1.165], [12.44, 10.503, 5.312], [10.669, 7.574, 5.433], [6.175, 3.107, 5.779], [4.422, 4.069, 12.96], [0.642, 11.078, 2.857], [8.584, 10.602, 4.794], [4.047, 9.002, 11.59], [9.518, 1.467, 7.17], [3.018, 3.073, 1.886], [10.908, 1.28, 1.19], [8.648, 8.006, 7.697], [2.799, 11.555, 5.729], [7.794, 10.176, 1.498], [3.954, 10.009, 2.628], [7.842, 13.052, 9.691], [5.633, 1.107, 0.309], [8.659, 13.421, 2.573], [9.129, 4.975, 5.895], [5.608, 0.777, 3.524], [8.512, 7.058, 0.823], [12.051, 0.111, 4.984]], "Se": [[11.132, 12.095, 0.286], [4.316, 12.998, 6.359], [3.914, 0.784, 4.907], [6.023, 3.31, 0.101], [3.83, 6.132, 9.919], [3.879, 13.591, 9.768], [0.061, 0.158, 8.355], [1.914, 6.08, 11.371], [0.461, 6.099, 8.017], [2.034, 9.367, 8.427], [4.806, 1.23, 8.261], [9.295, 5.018, 1.48], [11.093, 0.276, 11.138], [6.377, 6.665, 0.715], [8.891, 6.073, 11.768], [11.392, 3.299, 11.945], [0.024, 4.438, 2.463], [10.661, 7.581, 11.464], [13.851, 0.398, 13.239], [1.22, 4.621, 4.512], [6.143, 12.137, 12.734], [8.232, 0.04, 6.063], [2.559, 4.437, 0.281], [0.234, 1.889, 9.985], [0.784, 9.772, 11.908], [11.638, 12.231, 10.257], [5.695, 2.848, 9.681], [13.48, 3.562, 12.909], [10.803, 12.048, 8.046], [5.194, 10.654, 8.735], [3.012, 3.932, 7.26], [8.239, 9.856, 10.733], [2.485, 12.55, 0.221]]}}, "run_times": ["melt and quench on a learned NEP in LAMMPS, and an anneal on PET-MAD-S 1.6, 6 runs (97 to 103 atoms): 882 to 1,079 s each on 4 vCPUs (AMD EPYC).", "r²SCAN+rVV10 relaxation in VASP, 6 runs (97 to 103 atoms): 486 to 2,008 s each on 16 vCPUs (AMD EPYC, Intel Xeon).", "r²SCAN response to a field in VASP, with no result: 495 s on 16 vCPUs (AMD EPYC).", "r²SCAN+rVV10 elastic constants in VASP, 6 runs (97 to 103 atoms): 1,109 to 1,538 s each on 16 vCPUs (AMD EPYC, Intel Xeon).", "HSE06 levels in VASP, 4 runs (97 to 103 atoms): 148 to 1,057 s each on 16 vCPUs (AMD EPYC).", "r²SCAN optical spectrum in VASP, 4 runs (97 to 103 atoms): 486 to 995 s each on 16 vCPUs (AMD EPYC, Intel Xeon).", "r²SCAN response to a field in VASP, 3 runs (97 to 103 atoms): 2,986 to 4,853 s each on 16 vCPUs (AMD EPYC).", "r²SCAN+rVV10 force constants in VASP, 3 runs (97 to 103 atoms): 519 to 806 s each on 16 vCPUs (AMD EPYC, Intel Xeon)."]}